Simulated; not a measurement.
{"material": "amorphous SiO₂/largely crystalline HfO₂ with an oxide layer of 75% Mg and 25% Ge", "family": "dipole layers between amorphous silica and largely crystalline hafnia", "design": {"dopant": "Ge", "codopant": "Mg", "share": 75}, "added_cations_1e14_per_cm2": {"Ge": 1.81, "Mg": 5.44}, "method": "Learned potentials made this structure. NEP89 quenched the two films, and PET-MAD relaxed them, and then, with every mass set to 25 u, melted the middle of the stack at 5000 K, held it at 3200 K for 4.5 ps, cooled it to 1400 K in 9 ps and then to 100 K, and relaxed it. r²SCAN at 500 eV (PAW, Γ point, dipole correction) then relaxed it for up to 12 steps, towards 0.12 eV/Å. Atoms tagged 0 stayed where the potentials put them, and those tagged 2 moved as one body. The undoped stacks' and crystalline oxides' values were calculated beforehand in the DFT code, with the same PAW files. A threshold shift is the vacuum step of a blank, which is the same stack with a layer of HfO₂, less this stack's.", "check_against_measurements": "This method missed its check: for six elements, differences between mean shifts were 0.32 V off, where 0.25 was allowed and predicting no change gives 0.44. That supports a large change's direction, and not its size. The other quantities are unchecked. No measured shift was compared for Ge.", "limits": "There is no silicon channel, gate metal or fixed charge, and the layer was put at the interface by hand. The potentials have no explicit long-range electrostatics. PET-MAD's energies favour large dipoles more than r²SCAN's do, so it probably exaggerates differences between layers. The slab's free faces can set its gap. The melt's height is fixed by an assumed volume for each oxide, which the added thickness mostly repeats.", "note": "This is one small glass. Its step scatters from glass to glass by 0.6 to 1.2 V, depending on the layer, so only the mean of many is a prediction. A state's shares are as the DFT code divides it among the atoms, and another division would give other shares.", "zero_of_the_shifts": "The blank only adds HfO₂ to HfO₂, which should shift nothing, yet its vacuum step lies 0.26 ± 0.05 V from that of the stack with no layer, for an unknown cause. So the zero of these shifts is unsure by about that much, and those from the blank were mostly more negative than the measured ones.", "threshold_shift_of_all_cells_V": {"mean": -0.305, "standard_error": 0.086, "cells": 127, "mean_from_the_stack_with_no_layer": -0.042}, "r2SCAN": {"vacuum_step_hafnia_less_silica_eV": 0.779, "slab_gap_eV": 3.055, "highest_filled_state_shares": {"O": 0.95, "Si": 0.0, "Hf": 0.05, "Mg": 0.0, "Ge": 0.0}, "lowest_empty_state_shares": {"O": 0.66, "Si": 0.16, "Hf": 0.01, "Mg": 0.16, "Ge": 0.01}, "threshold_shift_V": -2.636, "largest_force_left_eV_per_angstrom": 0.048, "dopants": {"Ge": {"effective_coordination_number": 3.93, "oxygen_bond_angstrom": 1.759, "share_of_its_oxygens_on_Si": 0.25, "share_of_its_oxygens_on_Hf": 0.75}, "Mg": {"effective_coordination_number": 4.08, "oxygen_bond_angstrom": 1.989, "share_of_its_oxygens_on_Si": 0.42, "share_of_its_oxygens_on_Hf": 0.68}}, "Si_O_Si_bridges": 43, "oxygens_on_one_Si": 10, "O_O_bonds": 0}, "structure_from_the_learned_potentials": {"cell_angstrom": [10.5, 10.5, 29.0], "elements": "O O Si O Si O O O O O Si Si O O O O O O O Si O O Si O O O O O Si O O O O Si O Si O Si O O Si O O O Si O O O Si O Si Si Si Si Si O O O O O O O O O Si Si Si Si O Si O Si Hf O O O Hf Hf O O O O O O Hf Hf O O O O O O O O O O O O O O O Hf Hf O O Hf Hf O O Hf Hf O O O Hf O O Hf Hf Hf O Hf O O O O O Hf O O Hf Hf O Hf O O O O Hf Hf O O Hf Hf Mg O Mg Mg Mg Ge Mg O O O O O O O Mg O O Ge", "tags": "000100110111100000111011001101010000010101100100101111111100111110000000112212212121222121111221222222112111122221221122112121122211211112121112111111111111111111", "positions_angstrom": [[3.497, 2.172, 6.553], [4.709, 10.22, 8.88], [0.591, 2.062, 8.915], [7.36, 2.53, 9.417], [2.102, 1.363, 6.564], [1.678, 7.81, 5.456], [0.799, 2.165, 10.523], [5.618, 6.536, 15.055], [9.574, 1.588, 8.572], [8.454, 0.851, 11.024], [6.793, 3.923, 9.975], [8.44, 5.738, 11.705], [5.503, 3.886, 10.966], [1.025, 2.388, 5.898], [9.637, 4.157, 6.646], [4.038, 8.484, 6.108], [7.383, 0.137, 8.522], [5.687, 0.768, 6.713], [5.199, 1.301, 15.865], [4.171, 4.58, 11.594], [9.546, 6.542, 10.837], [10.448, 8.305, 9.189], [4.629, 1.011, 9.872], [8.045, 4.41, 10.873], [1.365, 6.654, 7.836], [8.922, 6.267, 8.267], [7.745, 8.068, 9.769], [2.396, 7.916, 10.104], [2.509, 8.99, 6.214], [7.053, 9.317, 11.937], [2.26, 10.498, 5.688], [3.212, 1.091, 10.637], [4.19, 7.248, 8.484], [8.236, 1.189, 9.391], [9.948, 6.637, 5.921], [6.011, 10.142, 7.855], [7.526, 5.428, 6.227], [3.883, 7.243, 10.047], [5.747, 3.474, 6.628], [3.09, 7.014, 14.558], [4.978, 2.168, 7.168], [7.115, 6.669, 11.888], [1.003, 6.044, 16.136], [4.911, 2.234, 8.811], [9.001, 5.64, 6.775], [5.138, 7.985, 10.773], [5.216, 6.1, 6.588], [1.629, 1.094, 8.112], [8.722, 4.038, 14.15], [0.963, 3.523, 8.275], [4.252, 5.881, 14.522], [9.174, 7.319, 9.462], [2.224, 2.059, 11.468], [2.932, 3.863, 16.455], [6.735, 8.007, 11.064], [3.71, 5.74, 10.581], [4.375, 5.236, 13.041], [1.638, 3.474, 15.592], [6.573, 4.87, 8.681], [2.074, 9.091, 7.766], [9.707, 2.778, 13.743], [5.782, 0.922, 11.009], [9.053, 5.282, 13.086], [2.97, 3.468, 11.674], [7.011, 0.413, 11.932], [6.244, 4.941, 7.074], [4.938, 7.596, 7.116], [1.471, 7.997, 8.762], [6.199, 8.6, 7.388], [1.042, 6.544, 6.237], [1.518, 5.007, 5.953], [0.704, 3.779, 6.673], [9.76, 8.744, 19.402], [4.544, 2.324, 19.493], [6.392, 6.348, 21.729], [9.892, 3.824, 21.539], [6.39, 3.454, 19.449], [8.142, 5.232, 22.021], [8.137, 9.111, 23.475], [8.265, 2.368, 19.699], [6.392, 3.823, 21.537], [8.181, 4.837, 19.994], [2.891, 6.347, 21.731], [9.863, 10.085, 17.838], [4.641, 5.233, 22.021], [1.14, 10.485, 22.007], [8.145, 6.672, 23.541], [6.224, 9.265, 17.501], [9.891, 1.104, 21.721], [2.881, 10.39, 17.891], [4.52, 7.682, 19.382], [1.3, 2.473, 19.262], [4.668, 4.815, 19.945], [4.639, 9.112, 23.479], [4.642, 6.672, 23.544], [1.152, 7.714, 19.673], [6.389, 9.075, 21.526], [4.64, 3.858, 23.49], [9.892, 6.35, 21.719], [4.639, 1.416, 23.536], [9.892, 9.078, 21.524], [6.392, 7.822, 23.112], [6.638, 8.183, 15.849], [8.059, 0.661, 16.007], [2.891, 9.073, 21.525], [9.561, 6.85, 15.865], [9.909, 3.54, 19.506], [1.215, 4.962, 19.943], [3.334, 2.551, 17.323], [1.14, 5.232, 22.02], [9.892, 7.82, 23.106], [1.142, 3.859, 23.492], [1.141, 1.416, 23.538], [2.626, 4.841, 17.75], [2.891, 7.821, 23.112], [2.89, 1.099, 21.72], [9.979, 4.925, 18.048], [4.636, 1.022, 17.864], [9.891, 2.566, 23.119], [6.391, 2.565, 23.118], [0.786, 0.742, 15.962], [1.068, 0.864, 17.991], [8.14, 3.858, 23.494], [7.679, 6.518, 16.573], [2.89, 3.823, 21.536], [6.617, 4.509, 17.854], [6.005, 9.546, 14.595], [4.64, 10.483, 22.005], [1.136, 6.671, 23.541], [6.391, 1.1, 21.723], [8.278, 0.998, 18.172], [3.06, 3.672, 19.463], [8.141, 1.416, 23.54], [2.918, 8.88, 19.327], [1.051, 10.236, 19.793], [8.525, 8.487, 15.233], [7.968, 7.65, 19.399], [1.14, 9.111, 23.478], [1.115, 6.228, 18.32], [8.141, 10.486, 22.006], [4.709, 10.217, 19.742], [7.134, 1.126, 13.34], [6.201, 8.68, 19.458], [2.891, 2.565, 23.116], [1.038, 1.974, 14.567], [9.845, 2.268, 17.718], [9.973, 1.837, 12.107], [10.458, 3.768, 16.556], [6.549, 4.858, 15.973], [6.572, 0.656, 15.039], [8.025, 5.91, 18.415], [6.478, 1.743, 18.115], [7.184, 3.81, 14.438], [0.55, 8.382, 15.186], [1.45, 1.496, 12.74], [4.078, 4.595, 15.547], [9.984, 7.445, 17.737], [8.126, 10.181, 19.781], [9.809, 9.946, 15.79], [2.477, 7.752, 17.437], [9.345, 4.789, 15.442], [1.938, 7.52, 15.779]]}, "structure_after_r2SCAN": {"cell_angstrom": [10.5, 10.5, 29.0], "elements": "O O Si O Si O O O O O Si Si O O O O O O O Si O O Si O O O O O Si O O O O Si O Si O Si O O Si O O O Si O O O Si O Si Si Si Si Si O O O O O O O O O Si Si Si Si O Si O Si Hf O O O Hf Hf O O O O O O Hf Hf O O O O O O O O O O O O O O O Hf Hf O O Hf Hf O O Hf Hf O O O Hf O O Hf Hf Hf O Hf O O O O O Hf O O Hf Hf O Hf O O O O Hf Hf O O Hf Hf Mg O Mg Mg Mg Ge Mg O O O O O O O Mg O O Ge", "tags": "000100110111100000111011001101010000010101100100101111111100111110000000112212212121222121111221222222112111122221221122112121122211211112121112111111111111111111", "positions_angstrom": [[3.497, 2.172, 6.553], [4.709, 10.22, 8.88], [0.591, 2.062, 8.915], [7.363, 2.525, 9.395], [2.102, 1.363, 6.564], [1.678, 7.81, 5.456], [0.835, 2.131, 10.521], [5.936, 6.302, 15.086], [9.574, 1.588, 8.572], [8.485, 0.81, 10.997], [6.806, 3.914, 9.968], [8.525, 5.672, 11.733], [5.505, 3.836, 10.923], [1.025, 2.388, 5.898], [9.637, 4.157, 6.646], [4.038, 8.484, 6.108], [7.383, 0.137, 8.522], [5.687, 0.768, 6.713], [5.518, 1.034, 15.892], [4.204, 4.527, 11.61], [9.605, 6.491, 10.832], [10.448, 8.305, 9.189], [4.673, 1.008, 9.882], [8.053, 4.412, 10.841], [1.365, 6.654, 7.836], [8.922, 6.267, 8.267], [7.758, 8.0, 9.789], [2.408, 7.884, 10.094], [2.509, 8.99, 6.214], [7.064, 9.284, 11.9], [2.26, 10.498, 5.688], [3.251, 1.063, 10.614], [4.19, 7.248, 8.484], [8.236, 1.189, 9.391], [9.948, 6.637, 5.921], [6.011, 10.142, 7.855], [7.526, 5.428, 6.227], [3.894, 7.196, 10.058], [5.747, 3.474, 6.628], [3.425, 6.855, 14.626], [4.978, 2.168, 7.168], [7.229, 6.642, 11.964], [1.357, 5.815, 16.187], [4.911, 2.234, 8.811], [9.001, 5.64, 6.775], [5.178, 7.877, 10.786], [5.216, 6.1, 6.588], [1.629, 1.094, 8.112], [8.969, 3.897, 14.159], [0.963, 3.523, 8.275], [4.543, 5.686, 14.575], [9.196, 7.289, 9.486], [2.265, 2.008, 11.464], [3.236, 3.601, 16.484], [6.772, 7.933, 11.103], [3.712, 5.699, 10.61], [4.55, 5.112, 13.048], [1.93, 3.242, 15.62], [6.573, 4.87, 8.681], [2.074, 9.091, 7.766], [9.912, 2.617, 13.75], [5.827, 0.917, 11.018], [9.217, 5.114, 13.033], [2.991, 3.426, 11.689], [7.06, 0.373, 11.932], [6.244, 4.941, 7.074], [4.938, 7.596, 7.116], [1.471, 7.997, 8.762], [6.199, 8.6, 7.388], [1.042, 6.544, 6.237], [1.518, 5.007, 5.953], [0.704, 3.779, 6.673], [10.142, 8.481, 19.452], [4.869, 2.014, 19.508], [6.762, 5.998, 21.778], [10.262, 3.474, 21.588], [6.734, 3.142, 19.495], [8.512, 4.882, 22.07], [8.508, 8.761, 23.524], [8.632, 2.058, 19.741], [6.762, 3.473, 21.586], [8.542, 4.519, 20.032], [3.262, 5.997, 21.78], [10.209, 9.825, 17.858], [5.011, 4.883, 22.07], [1.51, 10.135, 22.056], [8.515, 6.322, 23.59], [6.604, 9.023, 17.53], [10.261, 0.754, 21.77], [3.237, 10.109, 17.934], [4.911, 7.39, 19.388], [1.659, 2.173, 19.279], [5.033, 4.492, 19.977], [5.009, 8.762, 23.528], [5.012, 6.322, 23.593], [1.542, 7.413, 19.743], [6.759, 8.725, 21.574], [5.01, 3.508, 23.539], [10.262, 6.0, 21.768], [5.009, 1.066, 23.585], [10.262, 8.728, 21.572], [6.762, 7.472, 23.16], [6.991, 7.94, 15.895], [8.415, 0.445, 15.984], [3.262, 8.723, 21.574], [9.912, 6.634, 15.961], [10.256, 3.262, 19.542], [1.563, 4.646, 19.977], [3.678, 2.276, 17.301], [1.51, 4.882, 22.069], [10.262, 7.47, 23.155], [1.512, 3.509, 23.541], [1.511, 1.066, 23.587], [2.962, 4.56, 17.791], [3.262, 7.471, 23.161], [3.261, 0.749, 21.768], [10.314, 4.683, 18.078], [4.975, 0.74, 17.895], [10.262, 2.216, 23.168], [6.761, 2.215, 23.166], [1.128, 0.507, 15.972], [1.427, 0.584, 18.016], [8.51, 3.508, 23.542], [8.013, 6.284, 16.645], [3.26, 3.473, 21.585], [6.981, 4.209, 17.898], [6.396, 9.3, 14.608], [5.01, 10.133, 22.054], [1.507, 6.321, 23.59], [6.761, 0.75, 21.772], [8.63, 0.723, 18.222], [3.41, 3.38, 19.512], [8.511, 1.066, 23.588], [3.306, 8.585, 19.382], [1.393, 9.932, 19.809], [8.874, 8.238, 15.274], [8.337, 7.364, 19.445], [1.51, 8.761, 23.527], [1.474, 5.951, 18.387], [8.511, 10.136, 22.055], [5.071, 9.91, 19.791], [7.288, 1.019, 13.352], [6.584, 8.396, 19.506], [3.261, 2.215, 23.164], [1.291, 1.767, 14.588], [10.185, 2.014, 17.741], [10.069, 1.625, 12.159], [10.734, 3.536, 16.576], [6.845, 4.661, 16.053], [6.899, 0.419, 15.079], [8.359, 5.624, 18.485], [6.823, 1.445, 18.163], [7.445, 3.675, 14.492], [0.888, 8.163, 15.262], [1.549, 1.332, 12.707], [4.35, 4.374, 15.553], [10.366, 7.203, 17.813], [8.495, 9.886, 19.822], [10.148, 9.722, 15.818], [2.852, 7.483, 17.502], [9.703, 4.619, 15.403], [2.272, 7.305, 15.861]]}, "run_times": ["melt and quench of 2 cells with the learned potential PET-MAD, 64 runs (162 atoms): 1,965 to 5,062 s each on 4 vCPUs (AMD EPYC, Intel Xeon).", "r²SCAN relaxation, 128 runs (162 atoms): 95 to 1,274 s each on 16 vCPUs (AMD EPYC, Intel Xeon).", "HSE06 single point, 3 runs (162 atoms): 422 to 584 s each on 16 vCPUs (AMD EPYC)."]}